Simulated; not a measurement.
{"material": "amorphous Al₄₇B₂₉Ti₂₄ oxide", "family": "silicate glasses and oxynitrides", "design": {"base": "Al", "second": "Ti", "second_percent": 24, "third": "B", "third_percent": 29, "fourth": null, "fourth_percent": 0, "nitrogen": 0}, "nominal_atomic_percent": {"Al": 17.94, "B": 11.07, "O": 61.83, "Ti": 9.16}, "method": "One cell of this glass, which learned potentials quenched from the melt and DFT then relaxed. One cell's values scatter about the glass's. Springs kept the hot anions from pairing. So fast a quench leaves more disorder than a real glass has, and the composition may really crystallise or unmix. VASP then calculated the cells in r²SCAN+rVV10 at one k-point, without spin. A cell counts as relaxed if no force is over 0.15 eV/Å. A learned potential proposes how the ions follow a strain or a field, and directions in which it slides are pinned. That can leave one cell's modulus a fifth too high. The moduli are Voigt's averages, an upper bound. Neighbours are counted within 1.32 times the cation's usual distance to its three nearest anions, and their means are over the cations. The mean bond length averages each kind of bond's median. The formation energy is from the elements' crystals and molecules, whose runs had their own cutoff and k-meshes, with no correction. The electrons' responses are plain r²SCAN's. The spectrum is of independent electrons on a finer mesh, with the empty bands raised by HSE06's shift. Tauc's line is fitted where α is 30,000 to 200,000 per cm, and no gap is given where it ends well below the cells' lowest transitions. The index is at 633 nm, from ε∞ in a finite field, with that spectrum's dispersion.", "check_against_measurements": {"summary": "Against measurements on dense films and bulk glasses of oxides and oxynitrides, this method's mean error, and its root-mean-square error in a change, were: density 1% low and 5% (45 cases); Young's modulus 18% low and 21% (29 cases); index 1% high and 3% (34 cases); dielectric constant κ 3% low and 37% (76 cases); Tauc gap 13% low and 23% (31 cases, and 1 with no value). Over amorphous materials of all sorts, they were 1% high and 2% for 50 bond lengths, and 1% high and 13% for 53 coordination numbers. No formation energy or thermal conductivity was compared.", "properties": {"density": {"bar": "met", "least_change_taken_as_resolved": "12%"}, "Young's modulus": {"bar": "missed, with an error in a change of 21% (23% among films), against a bar of 11% and 64% for predicting no change", "least_change_taken_as_resolved": "26%"}, "refractive index": {"bar": "missed, with an error in a change of 4.1% among films, against a bar of 3.5% and 19% for predicting no change", "least_change_taken_as_resolved": "7%"}, "dielectric constant κ": {"bar": "missed, with an error in a change of 37% (45% among films), against a bar of 15% and 90% for predicting no change", "least_change_taken_as_resolved": "57%"}, "Tauc gap": {"bar": "missed, with an error in a change of 23%, against a bar of 9% and 39% for predicting no change", "least_change_taken_as_resolved": "26%"}, "mean bond length": {"bar": "missed, with an error in a change of 2.7% among films, against a bar of 2% and 22% for predicting no change", "least_change_taken_as_resolved": "4%"}, "mean coordination number": {"bar": "missed, with an error in a change of 13% (15% among films), against a bar of 10% and 69% for predicting no change", "least_change_taken_as_resolved": "17%"}}}, "atoms_in_the_cell": {"Al": 17, "B": 11, "O": 60, "Ti": 9}, "density_g_per_cm3": 3.155, "youngs_modulus_gpa": 122.329, "mean_coordination": 4.432, "mean_bond_length_angstrom": 1.761, "formation_energy_ev_per_atom": -3.024, "bulk_modulus_gpa": 101.859, "shear_modulus_gpa": 47.056, "failures": [], "structure_from_the_learned_potential": {"cubic_cell_side_angstrom": 10.107, "positions_angstrom": {"Al": [[8.281, 1.097, 7.493], [0.699, 2.408, 5.557], [2.696, 2.873, 8.18], [7.136, 6.416, 1.468], [0.026, 0.449, 9.887], [8.327, 2.822, 4.604], [6.634, 3.78, 1.843], [9.716, 3.865, 2.671], [1.595, 0.078, 7.561], [2.302, 5.104, 3.501], [2.775, 0.189, 4.786], [9.215, 8.091, 8.329], [2.821, 5.801, 7.128], [0.291, 8.874, 4.003], [1.941, 8.974, 1.984], [3.985, 2.923, 1.415], [5.461, 5.472, 4.094]], "B": [[10.037, 6.58, 2.449], [2.325, 4.63, 0.603], [5.601, 2.211, 7.938], [2.736, 0.61, 10.102], [3.663, 7.41, 4.643], [3.192, 3.941, 5.335], [7.894, 0.166, 4.326], [7.213, 9.19, 6.251], [0.499, 7.071, 6.118], [3.85, 9.135, 8.407], [1.072, 6.314, 9.513]], "O": [[7.428, 2.348, 0.982], [0.603, 7.823, 2.555], [1.269, 5.92, 5.964], [3.997, 1.466, 4.823], [7.495, 4.798, 0.458], [1.61, 0.889, 5.973], [7.766, 1.308, 3.569], [1.532, 9.991, 0.603], [1.946, 1.295, 8.866], [5.76, 6.619, 0.219], [8.978, 0.081, 1.079], [6.27, 0.144, 0.237], [3.988, 4.542, 4.379], [6.561, 8.178, 1.827], [7.753, 8.142, 9.324], [1.463, 5.701, 8.321], [4.244, 5.847, 8.281], [1.707, 5.849, 0.551], [8.022, 3.817, 3.085], [3.603, 8.511, 1.815], [5.009, 7.141, 4.001], [6.15, 5.5, 5.694], [5.278, 2.812, 2.733], [0.177, 9.557, 8.381], [1.59, 9.95, 3.469], [8.784, 4.33, 8.306], [9.069, 1.827, 6.072], [6.563, 8.045, 6.149], [6.546, 1.281, 7.707], [6.14, 3.539, 8.08], [6.781, 5.904, 7.949], [9.992, 3.496, 0.959], [2.933, 9.103, 7.414], [3.333, 4.084, 6.687], [6.923, 0.092, 5.313], [3.735, 8.866, 4.581], [2.67, 6.758, 3.894], [5.053, 8.414, 8.282], [6.165, 5.376, 2.552], [0.131, 7.232, 9.564], [9.547, 6.896, 6.995], [2.652, 3.817, 9.694], [8.786, 6.512, 2.064], [3.683, 9.762, 9.583], [8.217, 9.417, 7.131], [0.762, 8.247, 5.538], [4.275, 2.055, 8.024], [8.849, 4.407, 5.785], [10.047, 2.702, 3.96], [3.278, 1.471, 0.929], [8.751, 9.293, 4.098], [2.768, 4.236, 1.903], [0.544, 5.398, 2.973], [9.091, 1.687, 9.006], [2.016, 3.59, 4.734], [5.173, 3.841, 0.507], [3.79, 6.877, 6.058], [6.638, 2.97, 5.327], [1.03, 3.262, 7.189], [5.648, 0.25, 2.962]], "Ti": [[5.481, 6.896, 6.999], [5.021, 8.64, 2.845], [7.185, 4.424, 6.761], [7.359, 0.595, 1.577], [8.631, 3.357, 9.957], [6.168, 8.506, 9.902], [5.588, 5.099, 9.333], [10.099, 4.805, 7.155], [5.615, 1.726, 4.209]]}}, "structure_relaxed_by_dft": {"cubic_cell_side_angstrom": 10.118, "positions_angstrom": {"Al": [[8.302, 1.114, 7.5], [0.703, 2.409, 5.551], [2.7, 2.873, 8.193], [7.144, 6.427, 1.478], [0.046, 0.461, 9.896], [8.34, 2.834, 4.606], [6.64, 3.787, 1.844], [9.723, 3.873, 2.667], [1.592, 0.084, 7.566], [2.305, 5.102, 3.502], [2.782, 0.188, 4.787], [9.22, 8.113, 8.341], [2.823, 5.805, 7.139], [0.282, 8.888, 4.0], [1.948, 8.973, 1.986], [3.993, 2.93, 1.416], [5.469, 5.468, 4.103]], "B": [[10.052, 6.586, 2.446], [2.334, 4.642, 0.6], [5.606, 2.214, 7.955], [2.752, 0.605, 0.005], [3.664, 7.412, 4.649], [3.201, 3.932, 5.345], [7.897, 0.175, 4.337], [7.227, 9.204, 6.271], [0.486, 7.079, 6.128], [3.855, 9.14, 8.412], [1.067, 6.334, 9.526]], "O": [[7.429, 2.354, 0.976], [0.604, 7.833, 2.553], [1.261, 5.927, 5.982], [4.005, 1.465, 4.816], [7.502, 4.801, 0.457], [1.614, 0.89, 5.974], [7.765, 1.325, 3.586], [1.544, 9.998, 0.61], [1.942, 1.299, 8.88], [5.773, 6.624, 0.211], [8.995, 0.1, 1.069], [6.281, 0.13, 0.26], [4.0, 4.535, 4.388], [6.564, 8.17, 1.839], [7.749, 8.145, 9.329], [1.461, 5.719, 8.332], [4.252, 5.859, 8.29], [1.716, 5.868, 0.549], [8.03, 3.817, 3.082], [3.618, 8.521, 1.829], [5.015, 7.14, 4.01], [6.146, 5.507, 5.708], [5.292, 2.812, 2.732], [0.187, 9.566, 8.397], [1.6, 9.954, 3.471], [8.787, 4.327, 8.311], [9.084, 1.836, 6.072], [6.585, 8.051, 6.164], [6.573, 1.301, 7.733], [6.126, 3.554, 8.084], [6.79, 5.906, 7.959], [9.993, 3.503, 0.955], [2.927, 9.117, 7.427], [3.33, 4.085, 6.702], [6.93, 0.093, 5.33], [3.74, 8.875, 4.59], [2.672, 6.753, 3.901], [5.057, 8.416, 8.284], [6.175, 5.38, 2.559], [0.117, 7.245, 9.578], [9.549, 6.905, 7.017], [2.662, 3.827, 9.701], [8.801, 6.512, 2.051], [3.7, 9.77, 9.594], [8.232, 9.441, 7.154], [0.739, 8.256, 5.537], [4.277, 2.054, 8.034], [8.851, 4.427, 5.789], [10.056, 2.714, 3.96], [3.29, 1.474, 0.937], [8.756, 9.322, 4.079], [2.778, 4.246, 1.904], [0.547, 5.399, 2.976], [9.112, 1.689, 9.013], [2.02, 3.587, 4.74], [5.187, 3.848, 0.513], [3.791, 6.886, 6.072], [6.651, 2.98, 5.335], [1.026, 3.265, 7.19], [5.678, 0.245, 2.975]], "Ti": [[5.491, 6.902, 7.003], [5.036, 8.646, 2.863], [7.193, 4.428, 6.763], [7.379, 0.608, 1.58], [8.631, 3.36, 9.963], [6.164, 8.509, 9.916], [5.589, 5.101, 9.341], [10.109, 4.808, 7.167], [5.629, 1.729, 4.205]]}}, "run_times": ["melt and quench on the learned potential PET-MAD-S 1.6 (with VASP's single points, to correct its pressure), 6 runs (97 to 102 atoms): 7,481 to 9,728 s each on 4 vCPUs (AMD EPYC).", "r²SCAN+rVV10 relaxation in VASP, 6 runs (97 to 102 atoms): 262 to 1,343 s each on 16 vCPUs (AMD EPYC).", "r²SCAN response to a field in VASP, 4 runs (97 to 102 atoms): 789 to 1,622 s each on 16 vCPUs (AMD EPYC, Intel Xeon).", "r²SCAN response to a field in VASP (again, by damped steps, as the Born charges had missed their sum rule) (97 atoms): 1,336 s on 16 vCPUs (AMD EPYC).", "r²SCAN+rVV10 force constants in VASP, 4 runs (97 to 102 atoms): 421 to 780 s each on 16 vCPUs (AMD EPYC).", "r²SCAN+rVV10 elastic constants in VASP, 5 runs (97 to 102 atoms): 636 to 1,580 s each on 16 vCPUs (AMD EPYC, Intel Xeon).", "HSE06 levels in VASP, 4 runs (97 to 102 atoms): 123 to 207 s each on 16 vCPUs (AMD EPYC).", "r²SCAN optical spectrum in VASP, 4 runs (97 to 102 atoms): 480 to 711 s each on 16 vCPUs (AMD EPYC).", "r²SCAN+rVV10 elastic constants in VASP, with no result: 1,487 s on 16 vCPUs (AMD EPYC)."]}